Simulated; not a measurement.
{"series": "Ions by the loss of OH from SiH₃₋ₙ(OH)ₙ, in the gas", "what_changes": "the number of H ligands that OH replaces, n", "about": "These values are gathered from the members' own records, and the series may have further members that aren't given here. A pair of members is compared in the methods that have both. The methods disagree on it if two put it in opposite orders, each by more than any stated margin, and it's otherwise too close to tell if one is within that margin. Signs are counted likewise. A percentage is null where the mean size is within the margin. Agreement between methods doesn't show that they're right.", "quantities": [{"quantity": "the threshold at 0 K of dissociative attachment, with the electron on what is lost, in eV", "methods_and_checks": ["A threshold is the least energy that an electron has to bring for the parts at rest, with no barrier or resonance calculated, and a negative one means that the step gives out energy. Single points in PySCF, in a triple-zeta basis with diffuse functions (quadruple zeta for CCSD(T)), on ωB97X-D3(BJ) structures, with a shared spin–orbit shift and, unless the value is vertical, zero-point energy. A member may never have been made. Each ion has the lowest form that any start reached. Other isomers weren't searched for, and may lie lower. Thresholds of attachment aren't checked against measurements."], "members": [{"member": "e⁻ + SiH2(OH) → SiH2 + OH⁻", "ωB97M-V": 2.41, "PBE0-D3(BJ)": 2.74, "r²SCAN-D4": 2.86, "B2GP-PLYP-D3(BJ)": 2.56, "CCSD(T)": 2.44}, {"member": "e⁻ + SiH(OH)2 → SiH(OH) + OH⁻", "ωB97M-V": 2.09, "PBE0-D3(BJ)": 2.42, "r²SCAN-D4": 2.54, "B2GP-PLYP-D3(BJ)": 2.25, "CCSD(T)": 2.14}, {"member": "e⁻ + Si(OH)3 → Si(OH)2 + OH⁻", "ωB97M-V": 1.51, "PBE0-D3(BJ)": 1.86, "r²SCAN-D4": 1.98, "B2GP-PLYP-D3(BJ)": 1.68, "CCSD(T)": 1.61}], "agreement": {"margin": 0.05, "all methods": {"on_each_member's_sign": {"agree": 3, "disagree": 0}, "on_each_pair's_order": {"agree": 3, "disagree": 0}}, "PBE0-D3(BJ) against ωB97M-V": {"on_each_member's_sign": {"agree": 3, "disagree": 0}, "on_each_pair's_order": {"agree": 3, "disagree": 0}, "mean_difference": 0.337, "mean_absolute_difference_as_percent_of_the_mean_size": 16.8, "mean_absolute_difference_in_changes_between_members_as_percent_of_their_mean_size": 2.2}, "r²SCAN-D4 against ωB97M-V": {"on_each_member's_sign": {"agree": 3, "disagree": 0}, "on_each_pair's_order": {"agree": 3, "disagree": 0}, "mean_difference": 0.457, "mean_absolute_difference_as_percent_of_the_mean_size": 22.8, "mean_absolute_difference_in_changes_between_members_as_percent_of_their_mean_size": 2.2}, "B2GP-PLYP-D3(BJ) against ωB97M-V": {"on_each_member's_sign": {"agree": 3, "disagree": 0}, "on_each_pair's_order": {"agree": 3, "disagree": 0}, "mean_difference": 0.16, "mean_absolute_difference_as_percent_of_the_mean_size": 8.0, "mean_absolute_difference_in_changes_between_members_as_percent_of_their_mean_size": 2.2}, "CCSD(T) against ωB97M-V": {"on_each_member's_sign": {"agree": 3, "disagree": 0}, "on_each_pair's_order": {"agree": 3, "disagree": 0}, "mean_difference": 0.06, "mean_absolute_difference_as_percent_of_the_mean_size": 3.0, "mean_absolute_difference_in_changes_between_members_as_percent_of_their_mean_size": 7.8}}}, {"quantity": "the threshold at 0 K of dissociative ionisation, in eV", "methods_and_checks": ["A threshold is the least energy that an electron has to bring for the parts at rest, with no barrier or resonance calculated, and a negative one means that the step gives out energy. Single points in PySCF, in a triple-zeta basis with diffuse functions (quadruple zeta for CCSD(T)), on ωB97X-D3(BJ) structures, with a shared spin–orbit shift and, unless the value is vertical, zero-point energy. A member may never have been made. Each ion has the lowest form that any start reached. Other isomers weren't searched for, and may lie lower. The check that follows covers only the members that are marked as within it. On 16 measured thresholds of dissociative ionisation (of halomethanes, three hydrides and three carbonyls), ωB97M-V is off by a mean of 0.25 eV (2.1%), which passes the limit of 3% that was set beforehand, as do its trends."], "members": [{"member": "e⁻ + SiH2(OH) → SiH2⁺ + OH + 2 e⁻", "ωB97M-V": 13.17, "PBE0-D3(BJ)": 13.25, "r²SCAN-D4": 13.34, "B2GP-PLYP-D3(BJ)": 13.2, "CCSD(T)": 13.33}, {"member": "e⁻ + SiH(OH)2 → SiH(OH)⁺ + OH + 2 e⁻", "ωB97M-V": 12.51, "PBE0-D3(BJ)": 12.58, "r²SCAN-D4": 12.63, "B2GP-PLYP-D3(BJ)": 12.57, "CCSD(T)": 12.69}, {"member": "e⁻ + Si(OH)3 → Si(OH)2⁺ + OH + 2 e⁻", "ωB97M-V": 12.34, "PBE0-D3(BJ)": 12.38, "r²SCAN-D4": 12.39, "B2GP-PLYP-D3(BJ)": 12.4, "CCSD(T)": 12.53}], "agreement": {"margin": 0.05, "all methods": {"on_each_member's_sign": {"agree": 3, "disagree": 0}, "on_each_pair's_order": {"agree": 3, "disagree": 0}}, "PBE0-D3(BJ) against ωB97M-V": {"on_each_member's_sign": {"agree": 3, "disagree": 0}, "on_each_pair's_order": {"agree": 3, "disagree": 0}, "mean_difference": 0.0633, "mean_absolute_difference_as_percent_of_the_mean_size": 0.5, "mean_absolute_difference_in_changes_between_members_as_percent_of_their_mean_size": 4.8}, "r²SCAN-D4 against ωB97M-V": {"on_each_member's_sign": {"agree": 3, "disagree": 0}, "on_each_pair's_order": {"agree": 3, "disagree": 0}, "mean_difference": 0.113, "mean_absolute_difference_as_percent_of_the_mean_size": 0.9, "mean_absolute_difference_in_changes_between_members_as_percent_of_their_mean_size": 14.5}, "B2GP-PLYP-D3(BJ) against ωB97M-V": {"on_each_member's_sign": {"agree": 3, "disagree": 0}, "on_each_pair's_order": {"agree": 3, "disagree": 0}, "mean_difference": 0.05, "mean_absolute_difference_as_percent_of_the_mean_size": 0.4, "mean_absolute_difference_in_changes_between_members_as_percent_of_their_mean_size": 3.6}, "CCSD(T) against ωB97M-V": {"on_each_member's_sign": {"agree": 3, "disagree": 0}, "on_each_pair's_order": {"agree": 3, "disagree": 0}, "mean_difference": 0.177, "mean_absolute_difference_as_percent_of_the_mean_size": 1.4, "mean_absolute_difference_in_changes_between_members_as_percent_of_their_mean_size": 3.6}}}, {"quantity": "the threshold at 0 K of dissociative attachment, with the electron on what remains, in eV", "methods_and_checks": ["A threshold is the least energy that an electron has to bring for the parts at rest, with no barrier or resonance calculated, and a negative one means that the step gives out energy. Single points in PySCF, in a triple-zeta basis with diffuse functions (quadruple zeta for CCSD(T)), on ωB97X-D3(BJ) structures, with a shared spin–orbit shift and, unless the value is vertical, zero-point energy. A member may never have been made. Each ion has the lowest form that any start reached. Other isomers weren't searched for, and may lie lower. Thresholds of attachment aren't checked against measurements."], "members": [{"member": "e⁻ + SiH2(OH) → SiH2⁻ + OH", "ωB97M-V": 3.14, "PBE0-D3(BJ)": 3.07, "r²SCAN-D4": 3.09, "B2GP-PLYP-D3(BJ)": 3.28, "CCSD(T)": 3.16}, {"member": "e⁻ + SiH(OH)2 → SiH(OH)⁻ + OH", "ωB97M-V": 3.58, "PBE0-D3(BJ)": 3.53, "r²SCAN-D4": 3.59, "B2GP-PLYP-D3(BJ)": 3.71, "CCSD(T)": 3.62}], "agreement": {"margin": 0.05, "all methods": {"on_each_member's_sign": {"agree": 2, "disagree": 0}, "on_each_pair's_order": {"agree": 1, "disagree": 0}}, "PBE0-D3(BJ) against ωB97M-V": {"on_each_member's_sign": {"agree": 2, "disagree": 0}, "on_each_pair's_order": {"agree": 1, "disagree": 0}, "mean_difference": -0.06, "mean_absolute_difference_as_percent_of_the_mean_size": 1.8, "mean_absolute_difference_in_changes_between_members_as_percent_of_their_mean_size": 4.5}, "r²SCAN-D4 against ωB97M-V": {"on_each_member's_sign": {"agree": 2, "disagree": 0}, "on_each_pair's_order": {"agree": 1, "disagree": 0}, "mean_difference": -0.02, "mean_absolute_difference_as_percent_of_the_mean_size": 0.9, "mean_absolute_difference_in_changes_between_members_as_percent_of_their_mean_size": 13.6}, "B2GP-PLYP-D3(BJ) against ωB97M-V": {"on_each_member's_sign": {"agree": 2, "disagree": 0}, "on_each_pair's_order": {"agree": 1, "disagree": 0}, "mean_difference": 0.135, "mean_absolute_difference_as_percent_of_the_mean_size": 4.0, "mean_absolute_difference_in_changes_between_members_as_percent_of_their_mean_size": 2.3}, "CCSD(T) against ωB97M-V": {"on_each_member's_sign": {"agree": 2, "disagree": 0}, "on_each_pair's_order": {"agree": 1, "disagree": 0}, "mean_difference": 0.03, "mean_absolute_difference_as_percent_of_the_mean_size": 0.9, "mean_absolute_difference_in_changes_between_members_as_percent_of_their_mean_size": 4.5}}}]}